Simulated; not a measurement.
{"material": "amorphous As₂₉Ge₂₈Te₂₃Se₂₀", "nominal_atomic_percent": {"As": 29.0, "Ge": 28.0, "Se": 20.0, "Te": 23.0}, "how_its_cells_were_made": "A learned potential (a NEP) cooled 6 melts of about 100 atoms (starting temperature 1200 K) at 0.7 K/ps, under 0.3 GPa, and another, PET-MAD, annealed them. VASP, in r²SCAN+rVV10 without spin, then relaxed each glass's atoms and volume at 0 K. The melts were cooled under a load, which was chosen to bring six trial glasses near their measured densities. So fast a quench leaves more disorder than a real glass has, and the composition may really crystallise or unmix.", "cells": 6, "density": {"method": "The volume that VASP's r²SCAN+rVV10 gave after the learned potential's quench.", "known_error": "It was about 4% under the measured density in 32 chalcogenide glasses and films.", "g_per_cm3": 4.91}, "thermal_conductivity": {"method": "Calculated by the harmonic theory of Allen and Feldman, in r²SCAN+rVV10 without spin, by our plane-wave PAW DFT code. That relaxed each cell's atoms again at its volume, to 0.003 eV/Å, and found its force constants by perturbation theory, at 300 eV and Γ. They were interpolated to 4×4×4 wavevectors, with the long-ranged forces of the Born charges. A mode's diffusivity sums its couplings to the others by the heat flux, and we gave that sum's delta function a Gaussian's standard deviation of 0.38 to 0.41 meV, which is four spacings of the lower half of the modes. The modes have Bose–Einstein statistics, and the structure is frozen at every temperature. Anharmonicity, the long free paths of sound waves, any electrons' heat and a film's interfaces are left out.", "known_error": "It usually reads low, and it failed its check on changes. For about 35 chalcogenide glasses and films at room temperature, it gave a median of about 0.75 of the measured value, and 0.6 to 1.15 for eight in ten. Most bulk selenides read about 0.7, as did Ge₂Sb₂Te₅, the best-measured film, while one laboratory's films and two Te-rich glasses mostly read high. It followed the changes among bulk Ge–Ga–Se glasses, but among like tellurides it did worse than assuming none. Other temperatures are unchecked, and many such glasses soften or crystallise below 600 K.", "numerical_tests": "In tests on about ten chalcogenide cells, another k-point moved the value at 300 K by up to 4%, and the recommended 500 eV by about 1% at most. Leaving out the Born charges' forces lowered it by 2 to 6%. VASP's force constants, with our own sum, gave 7% more in one cell. Twice the atoms moved GeSe₂'s by −1 ± 3%.", "cautions": ["Some of these results are doubtful; see the notes after them."], "at_300_k_w_per_m_k": 0.149, "its_standard_error_over_the_cells": 0.004, "by_cell_at_300_k_w_per_m_k": {"1": 0.156, "2": 0.136, "3": 0.162, "4": 0.145, "5": 0.146, "6": 0.148}, "thermal_diffusivity_at_300_k_mm2_per_s": 0.111, "by_temperature_w_per_m_k": {"100 K": 0.136, "150 K": 0.143, "200 K": 0.147, "250 K": 0.148, "300 K": 0.149, "400 K": 0.15, "500 K": 0.15, "600 K": 0.151}, "notes_on_the_results": {"cautions": ["In cell 1, some interpolated modes away from Γ are imaginary, and are left out."]}}, "minimum_thermal_conductivity": {"method": "Cahill and Pohl's formula, for comparison, with the speeds of sound from Voigt's averages of VASP's r²SCAN+rVV10 elastic constants. For those a learned potential proposed how the ions follow a strain.", "known_error": "It reads high. For about 35 chalcogenides, the value at 300 K was a median 1.3 times the measured one, and 1.1 to 2.1 for eight in ten. Such cells' Young's moduli average about 14% under the measured ones, so the speeds are probably a little low.", "longitudinal_and_transverse_speeds_km_per_s": [2.51, 1.37], "at_300_k_w_per_m_k": 0.3, "at_high_temperature_w_per_m_k": 0.31}, "thermodynamics": {"method": "Our harmonic sums over the same r²SCAN+rVV10 modes of our DFT code, at constant volume.", "known_error": "They weren't checked against measurements. They leave out anharmonicity, expansion, the glass transition and the configurational entropy.", "heat_capacity_j_per_g_k": {"100 K": 0.202, "150 K": 0.24, "200 K": 0.258, "250 K": 0.267, "300 K": 0.273, "400 K": 0.278, "500 K": 0.281, "600 K": 0.283}, "vibrational_entropy_at_300_k_j_per_k_and_mole_of_atoms": 41.3, "zero_point_energy_mev_per_atom": 25.8}, "vibrations": {"method": "Our sums over the same harmonic r²SCAN+rVV10 modes and Allen–Feldman diffusivities of our DFT code, with the cells pooled. A participation ratio is 1 where all atoms share a mode's energy equally.", "known_error": "They weren't checked against measurements. In four cells of various glasses, VASP's wavenumbers agreed within about 5 cm⁻¹ (root mean square). So small a cell describes the lowest band poorly, and overstates a localised mode's participation ratio.", "columns": ["per cent of the modes", "their mean diffusivity in mm²/s", "per cent of the conductivity at 300 K", "their mean participation ratio at Γ", "per cent of the infrared intensity at Γ, by the Born charges of every cell"], "by_wavenumber_per_cm": {"0 to 20": [1.8, 0.572, 10.0, 0.32, 0.5], "20 to 40": [8.1, 0.311, 23.6, 0.4, 1.8], "40 to 60": [10.7, 0.215, 21.6, 0.43, 3.2], "60 to 80": [12.0, 0.161, 18.1, 0.45, 4.5], "80 to 100": [10.6, 0.117, 11.5, 0.44, 5.2], "100 to 120": [6.9, 0.08, 5.1, 0.34, 5.3], "120 to 140": [4.3, 0.042, 1.7, 0.2, 5.7], "140 to 160": [4.3, 0.024, 0.9, 0.14, 6.2], "160 to 180": [4.6, 0.023, 0.9, 0.13, 8.0], "180 to 200": [6.5, 0.026, 1.5, 0.14, 9.8], "200 to 220": [7.4, 0.024, 1.6, 0.15, 11.0], "220 to 240": [8.2, 0.024, 1.7, 0.15, 13.4], "240 to 260": [7.0, 0.021, 1.2, 0.12, 12.6], "260 to 280": [5.1, 0.015, 0.6, 0.09, 8.3], "280 to 300": [2.3, 0.007, 0.1, 0.05, 3.8], "300 to 320": [0.2, 0.004, 0.0, 0.04, 0.6]}}, "dielectric_response": {"method": "Perturbation theory in r²SCAN+rVV10 by our DFT code, on one shifted k-point, with the ions' part from the harmonic modes at Γ. One soft mode can dominate that part in a cell, so these are medians over every cell.", "known_error": "These weren't checked against measurements, and defect levels in a quenched cell's gap can inflate them. In 99 chalcogenide cells the electronic constant was a median 6% above that of a method in VASP, and the static one 9%. In every cell, the program warned that the k-points may be too few for this response.", "electronic_dielectric_constant": 12.3, "static_dielectric_constant": 18.1, "mean_born_charges_e": {"As": 0.18, "Ge": 1.97, "Se": -1.71, "Te": -1.13}}, "run_times": ["r²SCAN+rVV10 relaxation, perturbation theory with a field and Allen–Feldman sums in our DFT code, 6 runs (96 to 104 atoms): 847 to 1,220 s each on 16 vCPUs (AMD EPYC)."]}